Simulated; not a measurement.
{"reaction": "IrF6 + NH3 → IrF5(NH2) + HF", "what": "Exchange of F in iridium hexafluoride with NH3, in the gas", "ligands": {"NH2": "amido"}, "about": "Each species is calculated as one uncharged molecule in vacuum, in its lowest form found, whatever its form in a real solid, liquid or vapour. Molecules are chosen to fill series, and some have never been made.", "series": ["Exchange of F in MF6 with NH3, in the gas", "Exchange of F in IrF6 with a co-reactant, in the gas"], "method": {"program": "The DFT code, in Gaussian basis sets, with all electrons and scalar relativity (X2C).", "structures": "Shapes, conformers and spins were searched with the learned potential OrbMol-v2. The lowest few of each spin were then relaxed in PBE0-D3(BJ), which also gave the harmonic vibrations. That used x2c-TZVPPall on C and H, and the energies' basis on other atoms.", "energies": "Single points on those structures, each with a search for lower electronic states, in x2c-TZVPPall (quadruple zeta from K on) with added diffuse functions, and with no counterpoise correction. Open shells are unrestricted, and so is a singlet where that lowers it. Each species has the spin that is lowest in ωB97M-V, which is the main method. ωB97M(2) is a double hybrid. Its second-order term can fail badly for a partly filled d shell, above all in the first row.", "CCSD(T)": "On restricted Hartree–Fock orbitals, in x2c-TZVPPall, plus MP2's change on going to x2c-QZVPPall with added diffuse functions. Hf to Hg instead have cc-pwCVTZ-PP and cc-pwCVQZ-PP, with core potentials. The valence is correlated, with any shells just under it, and the rest is frozen. It isn't extrapolated to a complete basis.", "thermal_terms": "An ideal gas at 1 bar, of rigid rotors with PBE0-D3(BJ)'s unscaled harmonic vibrations. The entropy of modes under about 100 cm⁻¹ is damped by Grimme's formula. Only one conformer counts, so entropies and free energies of floppy molecules are rough. All the methods share these terms, and the spin–orbit shift.", "charges_and_bond_orders": "Intrinsic charges and spin populations come from the DFT code's own form of intrinsic atomic orbitals, and bond orders are Wiberg–Mayer indices in similar orbitals.", "spin_orbit_coupling": "Its shift is that of self-consistent two-component PBE0, in a triple-zeta basis with spin–orbit core potentials on heavy atoms. A light degenerate radical has its first-order lowering instead, and a free F, Cl or Br atom has its hydride's shift plus that lowering (an atom's from the DFT code's built-in PBE atom)."}, "check_against_measurements": "This reaction counts as unchecked, as the check had too few cases like it. On 30 measured exchange enthalpies (nearly all the mean, per ligand, of replacing all of a centre's halides, methyls or hydrides with HF or water), ωB97M-V is off by a mean of 5 kJ/mol (11%), and passes the marks that were set beforehand.", "check_of_the_search": "Of 139 random reactions that were searched again, with 2.5 times the effort and other random starts, 0 of 263 species and 2 of 32 saddles came out over 4 kJ/mol lower. The largest fall in a barrier was 41 kJ/mol (13%). The reaction enthalpies moved by a mean of 0.1 kJ/mol (0.04%). That leaves out 1 whose repeat hadn't ended.", "doubts": ["Some of these results are doubtful; see the notes after them."], "products_less_reactants": {"enthalpy_at_298_K_kJ_per_mol": {"ωB97M-V": -72.9, "PBE0-D3(BJ)": -71.8, "r²SCAN-D4": -49.7, "ωB97M(2)": -69.1, "CCSD(T)": -80.9}, "agreement": "The 5 values agree on its sign. They span 31 kJ/mol, or 43% of ωB97M-V's.", "its_parts_kJ_per_mol": {"ωB97M-V electronic energy": -60.1, "spin–orbit shift": -8.1, "PBE0-D3(BJ) zero-point energy": -6.1, "heating to 298 K": 1.4}, "PBE0-D3(BJ)_entropy_at_298_K_J_per_mol_K": 18, "ωB97M-V_Gibbs_energy_at_1_bar_kJ_per_mol": {"298 K": -78, "500 K": -82, "700 K": -87}, "D3(BJ)_dispersion's_part_of_PBE0's_value_kJ_per_mol": -3.3}, "barrier": {"path": "One step, in the reactant's spin, in which one molecule of the co-reactant binds to the centre, and passes a hydrogen to the leaving ligand's donor atom. No other mechanism was searched, and one may be faster. Any complex of the two reactants isn't calculated here. Where a Lewis acid meets a base such as NH3 or H2O, the barrier from their complex can be higher by 100 kJ/mol or more.", "search": "It's the lowest found in 16 tries with the learned potential OrbMol-v2, refined in PBE0-D3(BJ). It was followed downhill to both sides in PBE0-D3(BJ) too.", "check_against_measurements": "This kind of step is unchecked, as the check had no such case. A check on 9 measured activation energies (of β-hydride elimination from alkyls of B, Al and Ga, and of the decay of SiH4, Si2H6 and GeH4) missed its marks, as only 5 gave a saddle in PBE0. With ωB97M-V added for such saddles, 9 of the same cases give one, and ωB97M-V is off by a mean of 10 kJ/mol (6.3%), and most on Si2H6, whose saddle lies under its products. Its changes between like molecules are 83% off, and too few are clear for a verdict.", "from_the_separate_reactants_to_the_saddle_without_tunnelling": {"enthalpy_at_298_K_kJ_per_mol": {"ωB97M-V": 73.3, "PBE0-D3(BJ)": 97.2, "r²SCAN-D4": 122.4, "ωB97M(2)": 91.1, "CCSD(T)": 86.6}, "agreement": "The 5 values agree on its sign. They span 49 kJ/mol, or 67% of ωB97M-V's.", "its_parts_kJ_per_mol": {"ωB97M-V electronic energy": 106.2, "spin–orbit shift": -25.6, "PBE0-D3(BJ) zero-point energy": -6.5, "heating to 298 K": -0.8}, "PBE0-D3(BJ)_entropy_at_298_K_J_per_mol_K": -97, "ωB97M-V_Gibbs_energy_at_1_bar_kJ_per_mol": {"298 K": 102, "500 K": 123, "700 K": 142}, "D3(BJ)_dispersion's_part_of_PBE0's_value_kJ_per_mol": -7.6}, "saddle_in_PBE0-D3(BJ)": {"imaginary_wavenumber_cm⁻¹": 240, "breaking": [{"bond": "N–H", "length_Å": 1.71, "order": 0.16}, {"bond": "Ir–F", "length_Å": 2.563, "order": 0.1}], "forming": [{"bond": "F–H", "length_Å": 0.943, "order": 0.62}, {"bond": "Ir–N", "length_Å": 2.551, "order": 0.18}], "moving_hydrogen's_intrinsic_charge_e": 0.46, "centre's_intrinsic_charge_e": 2.19, "atoms_Å": "Ir 0.000 0.000 0.000; F -1.292 1.226 -0.586; F -0.475 -2.345 -0.918; F 0.541 1.178 1.294; F 1.294 -1.176 0.559; F 1.189 0.795 -1.224; F -1.219 -0.755 1.183; N -0.917 -0.298 -2.361; H -0.712 -1.856 -1.688; H -1.869 0.021 -2.536; H -0.265 0.232 -2.939"}}, "rates": {"method": "Transition-state theory for this one path, with no tunnelling or recrossing, for a free precursor molecule in 100 Pa of the co-reactant. It's capped where the step or its reverse would outrun the collisions of hard spheres 5 Å across. Where the two bind by over about 90 kJ/mol, most of the precursor can be held as their complex, and reacts more slowly than this. It's the forward rate alone, in the high-pressure limit, so a small molecule at a reactor's pressure can be far slower, and a surface far faster. The rates aren't checked against measurements, and an error of 10 kJ/mol changes one 8-fold at 300 °C. The methods share their entropies, whose error can be tenfold too, and isn't in the spread.", "200 °C": {"log10_of_the_rate_per_s": {"ωB97M-V": -3.3, "PBE0-D3(BJ)": -5.9, "r²SCAN-D4": -8.7, "ωB97M(2)": -5.2, "CCSD(T)": -4.7}, "spread_across_methods_in_powers_of_ten": 5.4, "in_ωB97M-V": {"set_by": "the saddle", "ΔH_kJ_per_mol": 76, "log10_of_the_prefactor_of_exp(−ΔH/RT)_per_s": 5.1}}, "300 °C": {"log10_of_the_rate_per_s": {"ωB97M-V": -1.8, "PBE0-D3(BJ)": -3.9, "r²SCAN-D4": -6.2, "ωB97M(2)": -3.4, "CCSD(T)": -3.0}, "spread_across_methods_in_powers_of_ten": 4.5, "in_ωB97M-V": {"set_by": "the saddle", "ΔH_kJ_per_mol": 78, "log10_of_the_prefactor_of_exp(−ΔH/RT)_per_s": 5.3}}, "400 °C": {"log10_of_the_rate_per_s": {"ωB97M-V": -0.7, "PBE0-D3(BJ)": -2.5, "r²SCAN-D4": -4.5, "ωB97M(2)": -2.1, "CCSD(T)": -1.7}, "spread_across_methods_in_powers_of_ten": 3.8, "in_ωB97M-V": {"set_by": "the saddle", "ΔH_kJ_per_mol": 79, "log10_of_the_prefactor_of_exp(−ΔH/RT)_per_s": 5.5}}}, "species": [{"species": "IrF6", "name": "iridium hexafluoride", "formula": "F6Ir", "spin": "quartet", "⟨S²⟩_in_ωB97M-V": 3.759, "spins_tried": ["doublet", "quartet"], "electronic_energies_of_other_low_spins_over_this_one_kJ_per_mol": {"broken-symmetry doublet (a mixture of spins, with ⟨S²⟩ = 1.75 in ωB97M-V)": {"ωB97M-V": 51.6, "PBE0-D3(BJ)": 49.5, "r²SCAN-D4": 44.0, "ωB97M(2)": 48.1}}, "starts_relaxed": {"by the learned potential": 34, "by DFT, until clearly higher": 10}, "in_PBE0-D3(BJ)": {"bonds_to_the_centre": [{"ligand": "F", "count": 6, "distances_Å": {"Ir–F": 1.831}, "bond_order": 0.69, "relaxed_force_constant_N_per_m": 518, "ligand's_intrinsic_charge_e": -0.42}], "angles_degrees": {"F–Ir–F": [90, 180]}, "centre's_charge_e": {"intrinsic": 2.49, "Bader": 2.88}, "centre's_intrinsic_spin_population": 1.83, "dipole_moment_D": 0.0, "highest_filled_level_eV": -11.24, "orbital_gap_eV": 4.1, "zero_point_energy_kJ_per_mol": 39.3, "entropy_at_298_K_J_per_mol_K": 355, "strongest_harmonic_infrared_bands_[cm⁻¹,km/mol]": [[284, 45], [734, 574]], "atoms_Å": "Ir 0.000 0.000 0.000; F -1.468 0.773 -0.775; F -0.456 -1.611 -0.741; F 0.456 1.611 0.742; F 1.468 -0.773 0.776; F 0.995 0.401 -1.484; F -0.994 -0.402 1.484"}}, {"species": "NH3", "name": "ammonia", "formula": "H3N", "smiles": "N", "spin": "singlet"}, {"species": "IrF5(NH2)", "name": "amidopentafluoroiridium", "formula": "H2F5IrN", "spin": "quartet", "⟨S²⟩_in_ωB97M-V": 3.76, "spins_tried": ["doublet", "quartet"], "electronic_energies_of_other_low_spins_over_this_one_kJ_per_mol": {"broken-symmetry doublet (a mixture of spins, with ⟨S²⟩ = 1.06 in ωB97M-V)": {"ωB97M-V": 8.4, "PBE0-D3(BJ)": 12.6, "r²SCAN-D4": 10.5, "ωB97M(2)": -0.9}}, "starts_relaxed": {"by the learned potential": 50, "by DFT, until clearly higher": 2}, "in_PBE0-D3(BJ)": {"bonds_to_the_centre": [{"ligand": "F", "count": 3, "distances_Å": {"Ir–F": 1.868}, "bond_order": 0.6, "relaxed_force_constant_N_per_m": 442, "ligand's_intrinsic_charge_e": -0.49}, {"ligand": "F", "count": 2, "distances_Å": {"Ir–F": 1.84}, "bond_order": 0.68, "relaxed_force_constant_N_per_m": 484, "ligand's_intrinsic_charge_e": -0.44}, {"ligand": "NH2", "count": 1, "distances_Å": {"Ir–N": 1.912}, "bond_order": 0.94, "relaxed_force_constant_N_per_m": 390, "ligand's_intrinsic_charge_e": 0.05}], "angles_degrees": {"F–Ir–F": [87, 88, 90, 93, 174, 175], "F–Ir–N": [87, 92, 93, 180]}, "centre's_charge_e": {"intrinsic": 2.28, "Bader": 2.63}, "centre's_intrinsic_spin_population": 1.61, "dipole_moment_D": 5.33, "highest_filled_level_eV": -9.38, "orbital_gap_eV": 3.09, "zero_point_energy_kJ_per_mol": 99.0, "entropy_at_298_K_J_per_mol_K": 392, "strongest_harmonic_infrared_bands_[cm⁻¹,km/mol]": [[485, 70], [684, 229], [702, 227], [3544, 178], [3679, 77]], "atoms_Å": "Ir 0.000 0.000 0.000; F -1.462 -0.506 -1.047; F -1.213 0.796 1.165; F 1.356 0.575 1.149; F -0.067 -1.613 0.883; F 0.193 1.532 -1.001; N 1.246 -0.819 -1.197; H 1.531 -1.784 -1.094; H 1.661 -0.312 -1.968"}}, {"species": "HF", "name": "hydrogen fluoride", "formula": "HF", "smiles": "F", "spin": "singlet"}], "notes_on_the_results": {"doubts": ["In ωB97M-V the broken-symmetry doublet (a mixture of spins, with ⟨S²⟩ = 1.06 in ωB97M-V) of IrF5(NH2) is only 8 kJ/mol higher, which is too little to be sure of its spin.", "The DFT code warned of IrF5(NH2) in CCSD(T) (large singles), so that method's value is less sure."]}, "run_times": ["search over shapes, conformers and spins, with the learned potential OrbMol-v2, 4 runs (2 to 9 atoms): 10 to 86 s each on 4 vCPUs (AMD EPYC).", "PBE0-D3(BJ) relaxations and vibrations, in the DFT code, 4 runs (2 to 9 atoms): 4 to 3,358 s each on 4 vCPUs (AMD EPYC).", "single points in four functionals, with PBE0's charges and bond orders, in the DFT code, 6 runs (2 to 9 atoms): 9 to 393 s each on 4 vCPUs (AMD EPYC).", "PBE0 single points without and with spin–orbit coupling, in the DFT code, 5 runs (2 to 11 atoms): 3 to 269 s each on 4 vCPUs (AMD EPYC).", "CCSD(T) in a triple-zeta basis, and MP2 in a quadruple-zeta one, in the DFT code (7 atoms): 550 s on 16 vCPUs (AMD EPYC).", "CCSD(T) in a triple-zeta basis, and MP2 in a quadruple-zeta one, in the DFT code, 2 runs (2 to 4 atoms): 3 s each on 4 vCPUs (AMD EPYC).", "CCSD(T) in a triple-zeta basis, and MP2 in a quadruple-zeta one, in the DFT code, in which at least one calculation stopped for want of memory, 2 runs (9 to 11 atoms): 182 to 382 s each on 16 vCPUs (AMD EPYC).", "CCSD(T) in a triple-zeta basis, and MP2 in a quadruple-zeta one, in the DFT code, 2 runs (9 to 11 atoms): 448 to 2,582 s each on 32 vCPUs (AMD EPYC).", "search for the saddle point, with the learned potential OrbMol-v2 (11 atoms): 128 s on 4 vCPUs (AMD EPYC).", "PBE0-D3(BJ) saddle search and vibrations, in the DFT code (11 atoms): 1,907 s on 8 vCPUs (AMD EPYC).", "single points in four functionals, with PBE0's charges and bond orders, in the DFT code (11 atoms): 326 s on 8 vCPUs (AMD EPYC)."]}